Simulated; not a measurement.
{"fragment": "CH2", "formula": "CH2", "covered_by": "N(CH3)2*, 5 in the cell, or 4.5 a nm²", "face": "Mo(110)", "about": "Part of a network of reactions for the thermal atomic layer deposition of Mo on itself. The slab was cut from the crystal at rev-vdW-DF2's lattice (a = 3.149 Å), and is 6.7 Å thick, with its lowest 50% of atoms held. In rev-vdW-DF2's tests of this slab with Cl, CO and an adatom, a finer k-mesh than the energies' moved an energy of adsorption by up to 0.03 eV (1.5%), a wider cell (where the site was the same) by 0.02 eV (0.8%), and more held layers by 0.02 eV (0.9%), where the percentages are of those energies' mean size. ", "method": "Plane-wave PAW DFT in our DFT code. rev-vdW-DF2 made the structures and vibrations, from starts that learned potentials proposed, and r²SCAN+rVV10, optB88-vdW and RPBE are single points on those structures. optB88-vdW is close kin to rev-vdW-DF2, so their agreement shows little. RPBE has no dispersion, so it binds large fragments too weakly, to the slab and to each other. A star marks what is adsorbed. Energies are electronic, with no zero-point energy unless they say so. PET-MAD ran with D3 dispersion. The slab is Mo64, with its lowest 32 atoms held, in a cell of 1.12 nm² by 22.5 Å, with a dipole correction. Its k-mesh is 2×2 shifted for structures and 3×3 for energies, which are extrapolated from a Gaussian smearing of 0.2 eV. Each energy had a search for lower electronic states. rev-vdW-DF2's also tested for a magnet, and the other methods have spin only where it found one. In a bond or a structure the slab's atoms are marked (s) and the layer's (l), and z is from the slab's highest atom under the layer alone. Atoms count as bonded within 1.22 times the sum of their covalent radii plus 0.1 Å, and hollows of different stacking aren't told apart. Wavenumbers are with the slab held still, so by the reduced mass the stretch of a bond to one of its atoms is too low, by up to about half where that atom is much the lighter. The layer is held still too, so the stretch of a heavy atom's bond to one of its light atoms can be several times too low. The layer's copies are spectators, and whatever the equation names is added to them. Every structure has that same count, which stay whole on the slab but are arranged anew, and its energy is taken against the layer alone, as its own search arranged it, which needn't be the lowest way. What is added can squeeze the spectators into the rest of a small cell, which can cost more than on a wide face at this coverage. Only a metal atom that is added, bare or in a complex, may bond to spectators, and not if one of its ligands is their like. Any other bond to one counts as another species, and so as another step. Whether such a layer would form, or last at a process's temperature, isn't tested here.", "the_layer_alone_in_rev-vdW-DF2": {"copies_by_their_bonds": {"N to 2 Mo": 3, "H to 1 Mo; N to 2 Mo": 2}}, "known_errors": ["Against 9 binding energies of H, O and small molecules on Ru, Rh and Ir, derived from measurements, the mean absolute error was 0.33 eV (29% of the mean size) in rev-vdW-DF2, 0.49 (43%) in r²SCAN+rVV10, 0.33 (29%) in optB88-vdW and 0.29 (25%) in RPBE. In rev-vdW-DF2, all of them were too strong. RPBE's error is mostly that of NH₃ and two alkanes, which it binds too weakly or not at all. In rev-vdW-DF2, 7 differences between them of over 0.2 eV (0.61 on average) were 25% off, and 100% had the right sign. So rev-vdW-DF2 missed our pass mark (0.2 eV and 25%, with differences under 50% off and 85% right in sign). Trends between faces are barely tested. No measured case had a halogen, a precursor or a large ligand, or was on Mo or a compound.", "That check is of clean faces. Among spectators only two values were checked, water's binding among O on Ru and CO's barrier to burning among O on Rh (with 0.44 of a layer, against the measured 0.5), and the mean absolute error was 0.18 eV (20% of the mean size) in rev-vdW-DF2, 0.33 (37%) in r²SCAN+rVV10, 0.18 (21%) in optB88-vdW and 0.27 (30%) in RPBE. These are too few for a pass.", "A lower arrangement may exist. A fragment that is no step's reactant has seldom had such a start.", "Of 161 random states and tops on covered faces, a search twice as long from another seed found one lower by over 0.1 eV for 29 (18%), by 1.12 eV at most, and only a higher one for 25. It found one for 1 of the 2 that had none.", "In 14 random cases with no spin in the narrower cells, VASP's r²SCAN+rVV10 gave the saddles' heights over their two ends within 0.008 eV of this program's on average (1.0% of their mean size), and 0.04 eV at worst."], "search": "The learned potential PET-MAD relaxed 72 starts, and then 64 changes to the lowest. Some were set aside, as a spectator broke up (20 starts). Another learned potential relaxed the lowest again. DFT relaxed 3 of the proposed structures.", "reaction": "CH4(g) → CH2* + H2(g)", "its_energy_eV": {"covered": {"rev-vdW-DF2": 0.52, "r²SCAN+rVV10": 0.51, "optB88-vdW": 0.53, "RPBE": 1.28, "range": "0.77 eV, 108% of their mean size (0.02 eV without RPBE)", "signs": "agree"}, "clean": {"rev-vdW-DF2": 0.24, "r²SCAN+rVV10": 0.19, "optB88-vdW": 0.3, "RPBE": 0.71}}, "rise_from_the_clean_face_eV": {"rev-vdW-DF2": 0.28, "r²SCAN+rVV10": 0.32, "optB88-vdW": 0.23, "RPBE": 0.57, "range": "0.34 eV, 97% of their mean size (0.09 eV without RPBE)", "signs": "agree"}, "in_rev-vdW-DF2": {"bonded": "C to 3 Mo; H to 1 Mo", "bonded_on_the_clean_face": "C to 3 Mo; H to 1 Mo", "bonds_to_the_slab_Å": {"C1–Mo(s)": [2.17, 2.21, 2.23], "H3–Mo(s)": [1.92]}, "own_bonds_Å": {"C1–H2": 1.1, "C1–H3": 1.19}, "bader_charge_e": -0.84, "bader_charges_e": {"C1": -0.8, "H2": 0.03, "H3": -0.07}, "work_function_eV": {"the_layer_alone": 3.08, "with_it": 3.08}, "wavenumbers_cm-1": "279 329 392 523 603 706 1501 2099 2987", "to_the_nearest_spectators_Å": ["H2–H(l) 1.88", "H2–H(l) 2.18", "H2–H(l) 3.03"], "structure_Å": "C1 0.00 0.00 1.16; H2 0.30 -0.44 2.13; H3 -0.91 0.65 1.56; Mo(s) -0.23 -1.63 -0.33; Mo(s) -1.27 0.96 -0.30; Mo(s) 1.55 0.92 -0.12; H(l) 1.93 -0.50 3.08; H(l) 1.21 -2.41 2.14; H(l) -1.79 -2.59 2.57"}, "run_times": ["a search for a fragment's layers with the learned potential PET-MAD (136 atoms): 2,316 s on 16 vCPUs (AMD EPYC).", "anneals by molecular dynamics, and relaxations with a learned potential, and not DFT (109 atoms): 113 s on one shared H100.", "relaxations with a learned potential, and not DFT, 2 runs (109 to 112 atoms): 1 to 2 s each on one shared H100.", "rev-vdW-DF2 relaxation of a slab in our DFT code, 8 runs (109 to 112 atoms): 74 to 240 s each on 16 vCPUs (AMD EPYC, Intel Xeon).", "rev-vdW-DF2 single point on a slab in our DFT code, with a search for lower electronic states, 4 runs (109 to 112 atoms): 26 to 389 s each on 16 vCPUs (AMD EPYC).", "a search for a fragment's poses with the learned potential PET-MAD (67 atoms): 75 s on 16 vCPUs (AMD EPYC).", "a search for a fragment's poses among spectators with the learned potential PET-MAD (112 atoms): 474 s on 16 vCPUs (Intel Xeon).", "r²SCAN+rVV10 single point on a slab in our DFT code, with a search for lower electronic states, 2 runs (109 to 112 atoms): 159 to 207 s each on 16 vCPUs (AMD EPYC).", "optB88-vdW single point on a slab in our DFT code, with a search for lower electronic states, 2 runs (109 to 112 atoms): 46 to 123 s each on 16 vCPUs (AMD EPYC, Intel Xeon).", "RPBE single point on a slab in our DFT code, with a search for lower electronic states, 2 runs (109 to 112 atoms): 58 to 147 s each on 16 vCPUs (AMD EPYC, Intel Xeon).", "rev-vdW-DF2 force constants of an adsorbate by finite differences in our DFT code (112 atoms): 236 s on 16 vCPUs (AMD EPYC)."]}